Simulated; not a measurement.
{"formula": "K3CePu2O9", "space_group": "Cm", "property": "refractive index and optical absorption", "method": {"name": "r²SCAN by independent particles, moved to HSE06's gap, without excitons, local fields, phonons or spin–orbit coupling", "program": "dft", "known_error": "We have no test on magnets, and in our tests on 54 other crystals with direct gaps over 1.2 eV, it missed the refractive index measured below the gap by 3% on average."}, "notes": ["Spin–orbit coupling, which is left out, splits a partly filled f shell, and may change the gap and this spectrum markedly.", "The onsets share the error of HSE06's gap. We have no test on such magnets, and in our tests on four magnetic dioxides of actinides HSE06 missed the measured gap by 0.3 eV on average.", "Coordinates of k are in the reciprocal axes of the conventional cell.", "The remaining notes are on the crystal's structure and ground state.", "A partly filled 5f shell has several states in r²SCAN, and a calculation can end in one that is up to 0.1 eV per atom above the lowest, with another gap and another ranking of the magnetic orders. An order of the 5f electrons can distort a crystal far more here than it really does: in our tests it strained a cubic one by 3.5%.", "r²SCAN puts the filled 5f levels of plutonium too high and the empty ones too low, so the real gap may be much wider than r²SCAN's, as it was by 1.5 to 2 eV in our tests of three dioxides.", "With spin–orbit coupling a gap in r²SCAN is usually too narrow, so it needn't be nearer the real one than the gap without.", "r²SCAN can choose the wrong magnetic order, or give one to a crystal that really has none."], "caution": "Some of these results are doubtful; see the notes after them.", "values": {"refractive_index_at_long_wavelengths": 2.2, "electronic_permittivity": 4.85, "refractive_index_at_589_nm": 2.68, "refractive_index_at_589_nm_by_polarisation": {"at 33° from a": 2.27, "along b": 2.68, "at 33° from c": 3.04}, "birefringence_at_long_wavelengths": 0.148, "birefringence_at_589_nm": 0.769, "abbe_number": null, "onset_of_direct_absorption_at_1_per_μm_eV": 2.17, "onset_above_band_gap_eV": 0.01, "onset_of_direct_absorption_at_10_per_μm_eV": 2.18, "direct_absorption_at_589_nm_per_μm": 0, "efficiency_of_an_ideal_solar_cell_0.5_μm_thick_by_direct_absorption_percent": 19.2}, "structure": {"cell": {"a": 10.586, "b": 6.091, "c": 7.437, "beta": 90.23}, "sites": [["K", "2a", 0, 0, 0], ["K", "2a", 0.3325, 0, 0.3261], ["K", "2a", 0.6645, 0, 0.6634], ["Ce", "2a", 0.663, 0, 0.1642], ["Pu", "2a", 0.0004, 0, 0.498], ["Pu", "2a", 0.3333, 0, 0.827], ["O", "2a", 0.1414, 0, 0.6697], ["O", "2a", 0.5072, 0, 0.9801], ["O", "2a", 0.8583, 0, 0.3321], ["O", "4b", 0.0938, 0.2478, 0.3364], ["O", "4b", 0.2637, 0.234, 0.985], ["O", "4b", 0.4001, 0.2336, 0.6641]], "relaxed_in": "r²SCAN", "starting_structure": "a calculated one from the Alexandria database"}, "ground_state": {"method": "r²SCAN", "program": "dft", "energy_above_hull_meV_per_atom": 49, "magnetic_order": "ferromagnetic", "kind_of_order_is_decided_in_this_method": false}, "notes_on_the_results": {"notes": ["Every transition is moved up by 1.53 eV, which makes the least direct gap 2.17 eV, as in HSE06. That is also its band gap, to within 0.02 eV.", "The transition across r²SCAN's least direct gap, at a point near k = (0.02, 0.44, 0.49), is weak: its Kane energy 2|p|²/m is 0.06 eV, as a mean over polarisations. No transition at that point up to 3.0 eV higher has a mean Kane energy of 1 eV. But absorption is strong just above that gap, so the transition across the least direct gap doesn't describe the edge.", "The polarisations' onsets lie close together: their spread, from where one reaches 1 per μm to where all do, is 0.02 eV.", "Up to 9 eV, the mean ε₂, smoothed by 0.1 eV, has peaks of 2.3 at 2.3 eV, 1.7 at 2.7 eV, 3.2 at 4.7 eV and 4.9 at 6.2 eV.", "The mean index doesn't rise from 656 nm to 486, where it is 2.42 and 2.37, so it has no Abbe number.", "Sunlight (AM1.5G) offers 11.3 mA/cm² above the band gap of 2.16 eV, of which a film 500 nm thick on a mirror, with no reflection at its front, absorbs 11.2. With only the radiative loss of a perfect absorber with that gap, a film's efficiency would be 19.2%. That is as uncertain as the absorption near the edge.", "The shift exceeds the gap that it corrects, so the strength of the absorption near the edge is uncertain. Where that absorption is strong, the index is uncertain too, even at long wavelengths. In a magnet one shift for all transitions is crude, and those within an ion's own shell, which colour many such crystals, are missing. With Pu, spin–orbit coupling could lower the edge by anything from almost nothing to about 1.2 eV, and no value from this spectrum is corrected for that. If p, d or f levels of Pu form a band edge, spin–orbit coupling mixes them, which can brighten a weak or forbidden transition, though not one that parity forbids. r²SCAN misplaces the f levels of Ce and Pu, so the transitions from or to them are unreliable.", "The remaining notes are on the crystal's structure and ground state.", "The crystal's relaxation began in space group P-3m1 with 15 atoms in the primitive cell, and didn't keep that symmetry.", "The ground state's moments on plutonium are the spins alone, without the orbital moments that spin–orbit coupling brings. The real moments on plutonium, and their order, may be quite different, or they may vanish.", "The magnetic order is undecided, since the lowest states are too close to rank with confidence."]}, "run_times": {"this_property": ["HSE06 single point with band energies, 2 runs (15 atoms, 36 k-points, bands at 7 k-points, spin-polarised): 9.6 to 42 min each on 16 vCPUs (Intel Xeon).", "PBEsol+U single point, 3 runs (15 atoms, 16 k-points, spin-polarised): 51 s to 2.9 min each on 4 vCPUs (Intel Xeon), summing to 4.8 min.", "PBEsol+U search for the lowest filling of the orbitals (15 atoms, 16 k-points, spin-polarised, light settings): 3.5 min on 4 vCPUs (Intel Xeon).", "r²SCAN single point with independent-particle optics, 2 runs (15 atoms, 144 k-points, spin-polarised): 3.0 min (1 k-point for the optics, 57 empty bands) and 32 min (86 empty bands, k·p interpolation between the k-points) on 16 vCPUs (Intel Xeon).", "Together these used 23 vCPU-hours."]}}